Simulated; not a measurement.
{"series": "Ti_i in monolayer WS₂", "what_changes": "the biaxial strain", "about": "These values are gathered from the members' own records, and the series may have further members that aren't given here. A pair of members is compared in the methods that have both. The methods disagree on it if two put it in opposite orders, each by more than any stated margin, and it's otherwise too close to tell if one is within that margin. Signs are counted likewise. A percentage is null where the mean size is within the margin. Agreement between methods doesn't show that they're right.", "quantities": [{"quantity": "the neutral defect's formation energy, with every element from its own phase, in eV", "methods_and_checks": ["Plane-wave DFT, of single defects or pairs in free-standing monolayers, in cells of 72 to 252 sites at Γ, with no spin–orbit coupling. Each charge's lowest shape and spin was searched for, and charged cells are corrected to a lone defect. HSE06, r²SCAN+rVV10 and rev-vdW-DF2 are relaxed on their own lattices. The screened hybrid, whose exact exchange follows the sheet's screening, is a single point on HSE06's structure. X_Y is X on a site of Y, v a vacancy, ad an adatom and i an interstitial. The levels missed their lab check, by about 15% of the gap against 12 that were measured on substrates, and ordered those no better than chance. HSE06's type of doping was right in 24 of 26 cases. No formation energy was checked against a measurement."], "members": [{"member": "-2%", "note": "At the charge 0 the same atoms were 2.8 eV lower as another defect, in HSE06, which isn't counted.", "HSE06": 4.8, "r²SCAN+rVV10": 4.76, "rev-vdW-DF2": 4.69}, {"member": "0%", "note": "At the charge 0 the same atoms were 2.1 eV lower as another defect, in HSE06, which isn't counted.", "HSE06": 4.26, "r²SCAN+rVV10": 4.23, "rev-vdW-DF2": 4.24}, {"member": "+2%", "note": "At the charge 0 the same atoms were 1.5 eV lower as another defect, in HSE06, which isn't counted.", "HSE06": 3.63, "r²SCAN+rVV10": 3.59, "rev-vdW-DF2": 3.68}, {"member": "+4%", "note": "At the charge 0 the same atoms were 0.6 eV lower as another defect, in HSE06, which isn't counted.", "HSE06": 2.54, "r²SCAN+rVV10": 2.61, "rev-vdW-DF2": 2.83}], "agreement": {"margin": 0.1, "all methods": {"on_each_member's_sign": {"agree": 4, "disagree": 0}, "on_each_pair's_order": {"agree": 6, "disagree": 0}}, "r²SCAN+rVV10 against HSE06": {"on_each_member's_sign": {"agree": 4, "disagree": 0}, "on_each_pair's_order": {"agree": 6, "disagree": 0}, "mean_difference": -0.01, "mean_absolute_difference_as_percent_of_the_mean_size": 1.2, "mean_absolute_difference_in_changes_between_members_as_percent_of_their_mean_size": 4.6}, "rev-vdW-DF2 against HSE06": {"on_each_member's_sign": {"agree": 4, "disagree": 0}, "on_each_pair's_order": {"agree": 6, "disagree": 0}, "mean_difference": 0.0525, "mean_absolute_difference_as_percent_of_the_mean_size": 3.1, "mean_absolute_difference_in_changes_between_members_as_percent_of_their_mean_size": 17.1}}}, {"quantity": "the (+1/0) level, in eV above the middle of each method's own gap", "methods_and_checks": ["Plane-wave DFT, of single defects or pairs in free-standing monolayers, in cells of 72 to 252 sites at Γ, with no spin–orbit coupling. Each charge's lowest shape and spin was searched for, and charged cells are corrected to a lone defect. HSE06, r²SCAN+rVV10 and rev-vdW-DF2 are relaxed on their own lattices. The screened hybrid, whose exact exchange follows the sheet's screening, is a single point on HSE06's structure. X_Y is X on a site of Y, v a vacancy, ad an adatom and i an interstitial. The levels missed their lab check, by about 15% of the gap against 12 that were measured on substrates, and ordered those no better than chance. HSE06's type of doping was right in 24 of 26 cases. No formation energy was checked against a measurement."], "members": [{"member": "-2%", "note": "HSE06's gap is 2.55 eV. At the charge +1, r²SCAN+rVV10 has another shape or spin than HSE06, and rev-vdW-DF2 starts from that. At the charge +1 the same atoms were 2.9 eV lower as another defect, in HSE06, which isn't counted. At the charge 0 the same atoms were 2.8 eV lower as another defect, in HSE06, which isn't counted.", "HSE06": -1.09, "screened hybrid": -1.05, "r²SCAN+rVV10": -0.76, "rev-vdW-DF2": -0.67}, {"member": "0%", "note": "HSE06's gap is 2.36 eV. At the charge +1 the same atoms were 2.3 eV lower as another defect, in HSE06, which isn't counted. At the charge 0 the same atoms were 2.1 eV lower as another defect, in HSE06, which isn't counted.", "HSE06": -0.83, "screened hybrid": -0.79, "r²SCAN+rVV10": -0.75, "rev-vdW-DF2": -0.81}, {"member": "+2%", "note": "HSE06's gap is 1.87 eV. At the charge 0 the same atoms were 1.5 eV lower as another defect, in HSE06, which isn't counted.", "HSE06": -0.63, "screened hybrid": -0.6, "r²SCAN+rVV10": -0.6, "rev-vdW-DF2": -0.62}, {"member": "+4%", "note": "HSE06's gap is 1.38 eV. At the charge +1, r²SCAN+rVV10 has another shape or spin than HSE06, and rev-vdW-DF2 starts from that. At the charge 0 the same atoms were 0.6 eV lower as another defect, in HSE06, which isn't counted.", "HSE06": -0.84, "screened hybrid": -0.78, "r²SCAN+rVV10": -0.76, "rev-vdW-DF2": -0.74}], "agreement": {"margin": 0.1, "all methods": {"on_each_member's_sign": {"agree": 4, "disagree": 0}, "on_each_pair's_order": {"agree": 2, "disagree": 1, "too_close_to_tell": 3}}, "screened hybrid against HSE06": {"on_each_member's_sign": {"agree": 4, "disagree": 0}, "on_each_pair's_order": {"agree": 5, "disagree": 0, "too_close_to_tell": 1}, "mean_difference": 0.0425, "mean_absolute_difference_as_percent_of_the_mean_size": 5.0, "mean_absolute_difference_in_changes_between_members_as_percent_of_their_mean_size": 6.5}, "r²SCAN+rVV10 against HSE06": {"on_each_member's_sign": {"agree": 4, "disagree": 0}, "on_each_pair's_order": {"agree": 3, "disagree": 0, "too_close_to_tell": 3}, "mean_difference": 0.13, "mean_absolute_difference_as_percent_of_the_mean_size": 15.3, "mean_absolute_difference_in_changes_between_members_as_percent_of_their_mean_size": 64.7}, "rev-vdW-DF2 against HSE06": {"on_each_member's_sign": {"agree": 4, "disagree": 0}, "on_each_pair's_order": {"agree": 2, "disagree": 1, "too_close_to_tell": 3}, "mean_difference": 0.137, "mean_absolute_difference_as_percent_of_the_mean_size": 16.2, "mean_absolute_difference_in_changes_between_members_as_percent_of_their_mean_size": 94.2}}}, {"quantity": "the (0/-1) level, in eV above the middle of each method's own gap", "methods_and_checks": ["Plane-wave DFT, of single defects or pairs in free-standing monolayers, in cells of 72 to 252 sites at Γ, with no spin–orbit coupling. Each charge's lowest shape and spin was searched for, and charged cells are corrected to a lone defect. HSE06, r²SCAN+rVV10 and rev-vdW-DF2 are relaxed on their own lattices. The screened hybrid, whose exact exchange follows the sheet's screening, is a single point on HSE06's structure. X_Y is X on a site of Y, v a vacancy, ad an adatom and i an interstitial. The levels missed their lab check, by about 15% of the gap against 12 that were measured on substrates, and ordered those no better than chance. HSE06's type of doping was right in 24 of 26 cases. No formation energy was checked against a measurement."], "members": [{"member": "-2%", "note": "HSE06's gap is 2.55 eV. At the charge 0 the same atoms were 2.8 eV lower as another defect, in HSE06, which isn't counted.", "HSE06": 0.5, "screened hybrid": 0.51, "r²SCAN+rVV10": 0.49, "rev-vdW-DF2": 0.43}, {"member": "0%", "note": "HSE06's gap is 2.36 eV. At the charge 0 the same atoms were 2.1 eV lower as another defect, in HSE06, which isn't counted. At the charge -1 the same atoms were 1.9 eV lower as another defect, in r²SCAN+rVV10's rough search, which isn't counted.", "HSE06": 0.56, "screened hybrid": 0.57, "r²SCAN+rVV10": 0.54, "rev-vdW-DF2": 0.41}, {"member": "+2%", "note": "HSE06's gap is 1.87 eV. At the charge 0 the same atoms were 1.5 eV lower as another defect, in HSE06, which isn't counted.", "HSE06": 0.59, "screened hybrid": 0.59, "r²SCAN+rVV10": 0.53, "rev-vdW-DF2": 0.42}, {"member": "+4%", "note": "HSE06's gap is 1.38 eV. At the charge -1, r²SCAN+rVV10 has another shape or spin than HSE06, and rev-vdW-DF2 starts from that. At the charge 0 the same atoms were 0.6 eV lower as another defect, in HSE06, which isn't counted.", "HSE06": 0.78, "screened hybrid": 0.8, "r²SCAN+rVV10": 0.73, "rev-vdW-DF2": 0.57}], "agreement": {"margin": 0.1, "all methods": {"on_each_member's_sign": {"agree": 4, "disagree": 0}, "on_each_pair's_order": {"agree": 3, "disagree": 0, "too_close_to_tell": 3}}, "screened hybrid against HSE06": {"on_each_member's_sign": {"agree": 4, "disagree": 0}, "on_each_pair's_order": {"agree": 3, "disagree": 0, "too_close_to_tell": 3}, "mean_difference": 0.01, "mean_absolute_difference_as_percent_of_the_mean_size": 1.6, "mean_absolute_difference_in_changes_between_members_as_percent_of_their_mean_size": 6.9}, "r²SCAN+rVV10 against HSE06": {"on_each_member's_sign": {"agree": 4, "disagree": 0}, "on_each_pair's_order": {"agree": 3, "disagree": 0, "too_close_to_tell": 3}, "mean_difference": -0.035, "mean_absolute_difference_as_percent_of_the_mean_size": 5.8, "mean_absolute_difference_in_changes_between_members_as_percent_of_their_mean_size": 20.7}, "rev-vdW-DF2 against HSE06": {"on_each_member's_sign": {"agree": 4, "disagree": 0}, "on_each_pair's_order": {"agree": 3, "disagree": 0, "too_close_to_tell": 3}, "mean_difference": -0.15, "mean_absolute_difference_as_percent_of_the_mean_size": 24.7, "mean_absolute_difference_in_changes_between_members_as_percent_of_their_mean_size": 50.6}}}]}